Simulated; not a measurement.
{"formula": "C13H14Br2Ti", "space_group": "C2/c", "property": "electric field gradients and quadrupole couplings", "method": {"name": "r²SCAN+rVV10", "program": "dft", "known_error": "In our tests on 74 crystals, 83 quadrupole couplings of various elements lay typically 10% from the measured ones, and within 25% four times in five, though small ones can be far off."}, "notes": ["The gradients are for atoms at rest. Vzz is the tensor's principal value of largest size. A coupling is the size of eQVzz/h, for the isotope's tabulated quadrupole moment Q (Stone, IAEA, INDC(NDS)-0833, 2021). A site's number counts its element's sites in the structure's order.", "Our tests had no ²H. Where water or a CH₃, NH₃ or NH₄ group turns, a measured coupling is an average, and can be far smaller."], "caution": "Some of these results are doubtful; see the notes after them.", "values": {"sites": {"Ti": {"Vzz_1e21_V_per_m2": -0.43, "asymmetry": 0.97, "isotope": "49Ti", "quadrupole_coupling_size_MHz": 2.57, "highest_NQR_line_MHz": 0.494}, "C1": {"Vzz_1e21_V_per_m2": -1.02, "asymmetry": 0.54}, "C2": {"Vzz_1e21_V_per_m2": 2.72, "asymmetry": 0.01}, "C3": {"Vzz_1e21_V_per_m2": 2.7, "asymmetry": 0.23}, "C4": {"Vzz_1e21_V_per_m2": 2.13, "asymmetry": 0.36}, "C5": {"Vzz_1e21_V_per_m2": 2.84, "asymmetry": 0.26}, "C6": {"Vzz_1e21_V_per_m2": 0.91, "asymmetry": 0.26}, "C7": {"Vzz_1e21_V_per_m2": 2.11, "asymmetry": 0.28}, "H1": {"Vzz_1e21_V_per_m2": 2.92, "asymmetry": 0.05, "isotope": "2H", "quadrupole_coupling_size_MHz": 0.202, "highest_NQR_line_MHz": 0.154}, "H2": {"Vzz_1e21_V_per_m2": 2.79, "asymmetry": 0.04, "isotope": "2H", "quadrupole_coupling_size_MHz": 0.193, "highest_NQR_line_MHz": 0.146}, "H3": {"Vzz_1e21_V_per_m2": 2.8, "asymmetry": 0.04, "isotope": "2H", "quadrupole_coupling_size_MHz": 0.194, "highest_NQR_line_MHz": 0.147}, "H4": {"Vzz_1e21_V_per_m2": 2.96, "asymmetry": 0.04, "isotope": "2H", "quadrupole_coupling_size_MHz": 0.205, "highest_NQR_line_MHz": 0.156}, "H5": {"Vzz_1e21_V_per_m2": 2.87, "asymmetry": 0.06, "isotope": "2H", "quadrupole_coupling_size_MHz": 0.199, "highest_NQR_line_MHz": 0.152}, "H6": {"Vzz_1e21_V_per_m2": 2.82, "asymmetry": 0.05, "isotope": "2H", "quadrupole_coupling_size_MHz": 0.195, "highest_NQR_line_MHz": 0.149}, "H7": {"Vzz_1e21_V_per_m2": 2.96, "asymmetry": 0.06, "isotope": "2H", "quadrupole_coupling_size_MHz": 0.204, "highest_NQR_line_MHz": 0.156}, "Br": {"Vzz_1e21_V_per_m2": 22.4, "asymmetry": 0.67, "Vzz_axis": "towards a neighbouring Ti", "isotope": "79Br", "quadrupole_coupling_size_MHz": 167, "highest_NQR_line_MHz": 89.6}}}, "structure": {"cell": {"a": 13.058, "b": 9.601, "c": 10.814, "beta": 112.33}, "sites": [["Ti", "4e", 0, 0.1817, 0.25], ["C", "4e", 0, 0.4984, 0.25], ["C", "8f", 0.0155, 0.3932, 0.1533], ["C", "8f", 0.0237, 0.2002, 0.4837], ["C", "8f", 0.0709, 0.3169, 0.4443], ["C", "8f", 0.0903, 0.2008, 0.0917], ["C", "8f", 0.1024, 0.4109, 0.8145], ["C", "8f", 0.1148, 0.3177, 0.1781], ["H", "8f", 0.0679, 0.1236, 0.5579], ["H", "8f", 0.0905, 0.3403, 0.8869], ["H", "8f", 0.1166, 0.3487, 0.738], ["H", "8f", 0.1491, 0.125, 0.0858], ["H", "8f", 0.158, 0.3433, 0.4827], ["H", "8f", 0.1766, 0.4722, 0.8666], ["H", "8f", 0.1957, 0.3438, 0.2508], ["Br", "8f", 0.1533, 0.008, 0.3473]], "relaxed_in": "r²SCAN+rVV10", "starting_structure": "a measured one from the Crystallography Open Database"}, "ground_state": {"method": "r²SCAN+rVV10", "program": "dft", "energy_above_hull_meV_per_atom": 114, "magnetic_order": "none"}, "notes_on_the_results": {"notes": ["By Löwdin's projections, Br's p orbital along the axis of Vzz holds 1.67 electrons, and the two across it 1.90 each on average. These counts move charge from anions to cations, so they compare only between sites with like neighbours, and to about 0.03 electron. In our tests such counts followed large changes of a gradient, but not always those of about 10%.", "Where the asymmetry is near 1, Vzz's sign and axis say little.", "The remaining notes are on the crystal's structure and ground state.", "In our tests on crystals of molecules, so narrow a gap in r²SCAN+rVV10 was typically 25 to 40% narrower than HSE06's."]}, "run_times": {"this_property": ["r²SCAN+rVV10 single point with electric field gradients (60 atoms, 75 k-points): 17 s on 16 vCPUs (AMD EPYC).", "r²SCAN+rVV10 single point (60 atoms, 75 k-points): 47 s on 16 vCPUs (Intel Xeon).", "Together these used 17 vCPU-minutes."]}}